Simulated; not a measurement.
{"formula": "Ca4MgAl2Si3O14", "space_group": "P1", "property": "Seebeck coefficient against doping and temperature", "of": {"carriers": "electrons"}, "method": {"name": "Boltzmann equation at a constant relaxation time, on r²SCAN's bands with spin–orbit coupling", "program": "The DFT code and BoltzTraP2 26.3.1", "known_error": "In our only tests with gaps over 1 eV in r²SCAN, on three oxides and TiCoSb, whose gaps reach 2.2 eV, it fell short of all 14 measured coefficients, typically by a third."}, "notes": ["BoltzTraP2 interpolated the bands from 248 k-points that symmetry leaves distinct, and misses further points near the edges by about 1 meV.", "Each mass is that of one parabolic band with as many electrons and the same conductivity or Seebeck coefficient.", "The values without an axis are for grains of all orientations side by side. In so low a symmetry the axes are the conductivity's principal ones, which are found anew at each doping and temperature.", "While one sign of carrier conducts, the coefficient depends on how the relaxation time changes with energy, and not on its length. The second set of values has scattering in proportion to the density of states, which in doped crystals missed measurements by more, nearly always falling short, and sometimes had the wrong sign.", "The highest power factor is sought among the dopings of 10¹⁷ to 10²¹ per cm³ that give the coefficient the carriers' own sign, and leave the Fermi level within 0.5 eV of the gap.", "Doping only moves the Fermi level in the static crystal's bands, which is crude at 10²¹ per cm³. Phonon drag and polarons are left out, and whether the crystal can be so doped or so heated isn't calculated.", "The remaining notes are on the crystal's structure and ground state.", "The gap in r²SCAN is typically 20 to 30% too narrow, by our tests."], "caution": "Some of these results are doubtful; see the notes after them.", "structure": {"cell": {"a": 5.023, "b": 7.742, "c": 7.777, "alpha": 90.12, "beta": 89.68, "gamma": 89.62}, "sites": [["Ca", "1a", 0, 0, 0], ["Ca", "1a", 0.0238, 0.3421, 0.332], ["Ca", "1a", 0.0233, 0.849, 0.5247], ["Ca", "1a", 0.0347, 0.5292, 0.8442], ["Mg", "1a", 0.5222, 0.1776, 0.6641], ["Al", "1a", 0.5291, 0.6765, 0.1741], ["Al", "1a", 0.5688, 0.8137, 0.8133], ["Si", "1a", 0.4626, 0.0313, 0.3042], ["Si", "1a", 0.4741, 0.3224, 0.0303], ["Si", "1a", 0.585, 0.5349, 0.5222], ["O", "1a", 0.2275, 0.8096, 0.8139], ["O", "1a", 0.266, 0.5389, 0.5169], ["O", "1a", 0.3056, 0.0904, 0.477], ["O", "1a", 0.3316, 0.2924, 0.8483], ["O", "1a", 0.3312, 0.4989, 0.1093], ["O", "1a", 0.3242, 0.8483, 0.2467], ["O", "1a", 0.3469, 0.168, 0.1556], ["O", "1a", 0.7083, 0.6628, 0.6683], ["O", "1a", 0.7283, 0.6058, 0.3442], ["O", "1a", 0.7257, 0.7455, 0.0046], ["O", "1a", 0.7294, 0.3513, 0.5545], ["O", "1a", 0.7383, 0.9995, 0.7567], ["O", "1a", 0.7804, 0.0276, 0.3053], ["O", "1a", 0.792, 0.3239, 0.039]], "relaxed_in": "r²SCAN", "starting_structure": "a calculated one from the Materials Project"}, "values": {"net_doping_per_cm3": [1e+18, 1e+19, 1e+20, 1e+21], "seebeck_coefficient_microvolt_per_K": {"300 K": [-400, -209, -67, null], "600 K": [-490, -295, -122, null], "900 K": [-544, -347, -164, null]}, "seebeck_coefficient_with_scattering_by_density_of_states_microvolt_per_K": {"300 K": [-350, -166, -42, null], "600 K": [-441, -247, -84, null], "900 K": [-493, -297, -120, null]}, "seebeck_coefficient_by_axis_microvolt_per_K": {"best conducting": {"300 K": [-400, -209, -67, null], "600 K": [-490, -295, -122, null], "900 K": [-544, -347, -164, null]}, "second": {"300 K": [-400, -210, -66, null], "600 K": [-490, -295, -122, null], "900 K": [-544, -347, -164, null]}, "third": {"300 K": [-400, -209, -67, null], "600 K": [-490, -295, -122, null], "900 K": [-544, -347, -164, null]}}, "conductivity_over_relaxation_time_1e18_per_ohm_m_s": {"300 K": [0.057, 0.57, 5.5, null], "600 K": [0.056, 0.55, 5.3, null], "900 K": [0.054, 0.54, 5.2, null]}, "conductivity_over_relaxation_time_by_axis_1e18_per_ohm_m_s": {"best conducting": {"300 K": [0.06, 0.6, 5.7, null], "600 K": [0.058, 0.58, 5.6, null], "900 K": [0.056, 0.56, 5.4, null]}, "second": {"300 K": [0.06, 0.59, 5.7, null], "600 K": [0.058, 0.58, 5.6, null], "900 K": [0.056, 0.56, 5.4, null]}, "third": {"300 K": [0.052, 0.52, 5.0, null], "600 K": [0.051, 0.51, 4.9, null], "900 K": [0.049, 0.49, 4.8, null]}}, "fermi_level_above_the_conduction_band_bottom_eV": {"300 K": [-0.05, 0.02, 0.15, null], "600 K": [-0.17, -0.04, 0.14, null], "900 K": [-0.3, -0.11, 0.11, null]}, "conductivity_mass_in_electron_masses": {"300 K": [0.49, 0.49, 0.52, null], "600 K": [0.51, 0.51, 0.53, null], "900 K": [0.52, 0.52, 0.54, null]}, "seebeck_mass_in_electron_masses": {"300 K": [0.48, 0.48, 0.49, null], "600 K": [0.49, 0.49, 0.49, null], "900 K": [0.49, 0.49, 0.5, null]}, "highest_power_factor_over_relaxation_time_1e10_W_per_m_K2_s": {"300 K": 2.9, "600 K": 7.9, "900 K": 14}, "doping_at_that_power_factor_per_cm3": {"300 K": 3e+19, "600 K": 8e+19, "900 K": 2e+20}, "seebeck_coefficient_at_that_power_factor_microvolt_per_K": {"300 K": -130, "600 K": -136, "900 K": -135}, "gap_of_these_bands_eV": 5.01}, "ground_state": {"method": "r²SCAN", "program": "dft", "energy_above_hull_meV_per_atom": 35, "magnetic_order": "none"}, "notes_on_the_results": {"notes": ["The bands have a gap of 5.01 eV, against a gap of 5.01 eV without spin–orbit coupling.", "Within 0.3 eV of their bottom, the conduction bands have minima at Γ (one valley).", "A null Seebeck coefficient at one doping is where the Fermi level would lie over 0.5 eV beyond the gap, which wasn't calculated."]}, "run_times": {"this_property": ["r²SCAN+SOC single point with band energies, 3 runs (24 atoms, 36 k-points): from 62 s (bands at 68 k-points) to 1.8 min (bands at 149 k-points) on 16 vCPUs (AMD EPYC), summing to 3.9 min.", "BoltzTraP2, band interpolation and Boltzmann transport (24 atoms, 30 bands, 248 irreducible k-points): 9 s on 4 vCPUs (Intel Xeon).", "BoltzTraP2, band interpolation and search for valleys (24 atoms, 30 bands, 248 irreducible k-points): 3 s on 4 vCPUs (Intel Xeon).", "Together these used 63 vCPU-minutes."]}}